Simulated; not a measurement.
{"formula": "LuGaO3", "space_group": "P6_3cm", "property": "effective masses", "method": {"name": "r²SCAN without spin–orbit coupling or phonons, as the bare bands' conductivity masses, averaged over each edge's carriers at 300 K", "program": "The DFT code and BoltzTraP2 26.3.1", "known_error": "We have no test on bands as narrow as its holes', whose masses depend strongly on the functional, and whose real carriers often hop as small polarons, while in our tests the electrons' masses of 12 semiconductors were 8% off HSE06's."}, "notes": ["A carrier's mass is the harmonic mean over directions.", "The distance to the next band is the least at one k-point, among the states within 0.1 eV of the edge.", "r²SCAN puts lutetium's filled 4f level too high, so it may form the valence top here or mix into it, where a real crystal's doesn't.", "The remaining notes are on the crystal's structure and ground state.", "The gap in r²SCAN is typically 20 to 30% too narrow, by our tests."], "values": {"electron_mass_mₑ": 0.38, "electron_masses_by_direction_mₑ": {"in the ab plane": 0.37, "along c": 0.41}, "electron_density_of_states_mass_mₑ": 0.37, "effective_density_of_conduction_states_at_300_K_per_cm3": 5.7e+18, "conduction_bottom_at": "Γ", "distance_to_the_next_conduction_band_eV": 1.07, "hole_mass_mₑ": 5.8, "hole_masses_by_direction_mₑ": {"in the ab plane": 7.5, "along c": 4.0}, "hole_density_of_states_mass_mₑ": 11, "effective_density_of_valence_states_at_300_K_per_cm3": 9.3e+20, "valence_top_at": "Γ", "distance_to_the_next_valence_band_eV": 0.0}, "structure": {"cell": {"a": 5.933, "c": 11.615}, "sites": [["Lu", "2a", 0, 0, 0], ["Lu", "4b", "1/3", "2/3", 0.0426], ["Ga", "6c", 0.3342, 0, 0.2751], ["O", "2a", 0, 0, 0.2988], ["O", "4b", "1/3", "2/3", 0.2552], ["O", "6c", 0.3048, 0, 0.112], ["O", "6c", 0.3615, 0, 0.4369]], "relaxed_in": "r²SCAN", "starting_structure": "a calculated one from the Materials Project"}, "ground_state": {"method": "r²SCAN", "program": "dft", "energy_above_hull_meV_per_atom": 12, "magnetic_order": "none"}, "run_times": {"this_property": ["r²SCAN single point with band energies, 6 runs (30 atoms, 32 k-points): from 15 s (bands at 24 k-points) to 2.0 min (bands at 320 k-points) on 16 vCPUs (AMD EPYC), summing to 5.7 min.", "BoltzTraP2, band interpolation and Boltzmann transport (30 atoms, 13 bands, 333 irreducible k-points): 22 s on 4 vCPUs (AMD EPYC).", "Together these used 93 vCPU-minutes."]}}